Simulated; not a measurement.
{"material": "amorphous Al₀.₅P₀.₅O₁.₄₅N₀.₃₆ on InGaAs₂", "family": "amorphous insulators on silicon, germanium and other cubic channels", "design": {"channel": "InGaAs2", "host": "P", "guest": "Al", "share": 0.5, "nitrogen": 0.2}, "what": "one periodic stack of amorphous Al₀.₅P₀.₅O₁.₄₅N₀.₃₆ and InGaAs₂(001), with two interfaces", "formula": "Al30Ga24In24As40N24O96P30", "method": "A stack is periodic, with two abrupt interfaces on InGaAs₂(001), and has no native oxide, interlayer, hydrogen or fixed charge. Both of the channel's faces end in Ga and In. The insulator has just enough extra anions to take the electrons of the faces' cut bonds. The channel is an unstrained, ordered cell of eight atoms, and not a random alloy. The insulator was melted and quenched between the faces by the learned potential PET-MAD, with every mass set to 25 u, under restraints that keep the channel whole, its back bonds free of anions, the anions apart and the film unpolarised. Then r²SCAN relaxed it for up to about eight steps at one k-point, with the channel's inner planes held, and lined up the two sides by the potentials at their atoms. The insulator's edges are medians over 6 cells of the glass alone, which PET-MAD quenched and r²SCAN relaxed. They are from PBE0 with 1/ε∞ of exact exchange, in one snapshot of PET-MAD's zero-point and 300 K vibrations. The channel's edges are HSE06's at r²SCAN's lattice, with the valence edge raised as spin–orbit coupling raises r²SCAN's. The code is our DFT code, but for the channel's lattice and spin–orbit shift and the glass's ε∞, which are VASP's.", "check_against_measurements": {"summary": "This method failed its check, against internal photoemission from one group on 12 channels and photoemission from seven groups on silicon. Between channels, a change in the insulator's conduction edge over the channel's valence edge was 0.68 eV off (root mean square), where 0.5 was allowed and predicting no change gives 0.70. A change of insulator was 0.69 eV off for electrons, against 0.64, and 0.87 for holes, against 0.92. Without silica, both were about twice as far off as predicting no change. Against internal photoemission, the conduction edges of insulators other than silica lay 0.5 eV too low on silicon, on average, and 0.5 eV too high on germanium. Barriers for holes were 0.7 eV too high on average, and Al₂O₃'s and HfO₂'s on silicon 0.9 to 2.3 eV too high. Nine of the alloy channels weren't compared, SiGe among them. The channel's gap, which the barrier for electrons subtracts, is unchecked, as are the density, the permittivity and the bonds.", "properties": {}}, "caveats": ["The potential feels no long-range field, and it sets where the ions near the interface end up, and so the interface's dipole. Melting eight pairs again in r²SCAN moved their mean barriers by up to 0.7 eV, and the standard errors leave that out.", "A stack has a gap if r²SCAN gives it over 0.3 eV at its one k-point. The others are averaged in, and the mean is unsound if they are the majority.", "By our own rule, a cell is partly crystallised if its cations' strongest Bragg peak is over half a perfect crystal's. Glassy ones have 0.15 to 0.4 of it, and some lie between.", "The hybrid's gaps of these glasses can miss those of real films by about 2 eV either way. Silica's is 9.9 eV against a measured 8.9 (Afanas'ev and Stesmans, 2000)."], "against_photoemission": "This very pair wasn't compared. In the check's Al₂O₃ on InGaAs₂, the insulator's conduction edge over the channel's valence edge is 0.27 eV below one group's measured value, and the barrier for holes is 1.33 eV above what follows from that group's gap of the insulator. Nitrogen moves the valence edge, and this design may miss by another amount.", "this_stack": {"electron_barrier_ev": 4.216, "hole_barrier_ev": 2.638, "r2scan_gap_at_one_k_point_ev": 1.086}, "mean_of_all_stacks": {"electron_barrier_ev": 4.229, "hole_barrier_ev": 2.625, "percent_with_a_gap": 60.0}, "partly_crystallised": false, "strongest_bragg_peak_of_the_cations": 0.158, "mean_atom_of_the_channel_faces": {"bonds_to_insulator_anions": 2.0, "bonds_to_insulator_cations": 0.188, "bonds_along_the_face": 0.0, "share_with_under_four_bonds": 0.062}, "largest_force_left_ev_angstrom": 0.486, "quench_ps": 14.1, "structure_from_learned_potential": {"lattice_angstrom": [[11.782, 0.0, 0.0], [0.0, 11.782, 0.0], [0.0, 0.0, 34.243]], "sites_fractional": [["Ga", 0.0232, 0.0346, 0.4298], ["In", 0.2403, 0.2406, 0.4366], ["Ga", 0.9647, 0.4572, 0.4354], ["In", 0.2901, 0.7532, 0.4365], ["Ga", 0.4813, 0.9624, 0.4289], ["In", 0.7547, 0.2455, 0.4043], ["Ga", 0.5113, 0.5199, 0.4151], ["In", 0.7112, 0.7269, 0.4399], ["As", 0.1079, 0.3668, 0.3895], ["As", 0.3899, 0.1287, 0.3914], ["As", 0.1204, 0.8702, 0.396], ["As", 0.3806, 0.6373, 0.3795], ["As", 0.6125, 0.3819, 0.376], ["As", 0.8935, 0.1048, 0.3785], ["As", 0.6096, 0.8551, 0.386], ["As", 0.8789, 0.6237, 0.3986], ["Ga", 0.0041, 0.2502, 0.342], ["In", 0.2504, 0.0007, 0.348], ["Ga", 0.0007, 0.7538, 0.3488], ["In", 0.2417, 0.4947, 0.3449], ["Ga", 0.491, 0.2439, 0.3423], ["In", 0.7386, 0.9852, 0.3426], ["Ga", 0.5003, 0.7506, 0.3392], ["In", 0.7624, 0.5136, 0.3435], ["As", 0.1151, 0.125, 0.3011], ["As", 0.385, 0.375, 0.3011], ["As", 0.1151, 0.625, 0.3011], ["As", 0.385, 0.875, 0.3011], ["As", 0.6151, 0.125, 0.3011], ["As", 0.885, 0.375, 0.3011], ["As", 0.6151, 0.625, 0.3011], ["As", 0.885, 0.875, 0.3011], ["Ga", 0.0, 0.0, 0.258], ["In", 0.25, 0.25, 0.258], ["Ga", 0.0, 0.5, 0.258], ["In", 0.25, 0.75, 0.258], ["Ga", 0.5, 0.0, 0.258], ["In", 0.75, 0.25, 0.258], ["Ga", 0.5, 0.5, 0.258], ["In", 0.75, 0.75, 0.258], ["As", 0.1151, 0.375, 0.215], ["As", 0.385, 0.125, 0.215], ["As", 0.1151, 0.875, 0.215], ["As", 0.385, 0.625, 0.215], ["As", 0.6151, 0.375, 0.215], ["As", 0.885, 0.125, 0.215], ["As", 0.6151, 0.875, 0.215], ["As", 0.885, 0.625, 0.215], ["Ga", 0.0, 0.25, 0.172], ["In", 0.25, 0.0, 0.172], ["Ga", 0.0, 0.75, 0.172], ["In", 0.25, 0.5, 0.172], ["Ga", 0.5, 0.25, 0.172], ["In", 0.75, 0.0, 0.172], ["Ga", 0.5, 0.75, 0.172], ["In", 0.75, 0.5, 0.172], ["As", 0.1151, 0.125, 0.129], ["As", 0.385, 0.375, 0.129], ["As", 0.1151, 0.625, 0.129], ["As", 0.385, 0.875, 0.129], ["As", 0.6151, 0.125, 0.129], ["As", 0.885, 0.375, 0.129], ["As", 0.6151, 0.625, 0.129], ["As", 0.885, 0.875, 0.129], ["Ga", 0.9985, 0.0003, 0.0894], ["In", 0.2518, 0.2548, 0.0861], ["Ga", 0.9888, 0.5103, 0.088], ["In", 0.2483, 0.7545, 0.0849], ["Ga", 0.5038, 0.9997, 0.0859], ["In", 0.743, 0.2577, 0.0823], ["Ga", 0.4943, 0.4978, 0.0815], ["In", 0.7473, 0.7552, 0.0841], ["As", 0.1287, 0.4116, 0.0496], ["As", 0.3908, 0.1296, 0.0426], ["As", 0.1118, 0.8882, 0.0446], ["As", 0.3732, 0.6267, 0.0391], ["As", 0.6108, 0.3833, 0.0318], ["As", 0.898, 0.1317, 0.0487], ["As", 0.6211, 0.8914, 0.0401], ["As", 0.8809, 0.629, 0.0405], ["Ga", 0.0236, 0.2746, 0.0155], ["In", 0.2255, 0.0391, 0.0041], ["Ga", 0.987, 0.7725, 0.9998], ["In", 0.1975, 0.5564, 0.993], ["Ga", 0.4855, 0.2475, 0.992], ["In", 0.789, 0.0005, 0.9999], ["Ga", 0.5064, 0.7499, 0.0029], ["In", 0.7205, 0.554, 0.9917], ["N", 0.2221, 0.6847, 0.7687], ["P", 0.3457, 0.8881, 0.9376], ["P", 0.9062, 0.2111, 0.9469], ["O", 0.7674, 0.5594, 0.5998], ["Al", 0.931, 0.8502, 0.5979], ["N", 0.2402, 0.3842, 0.4838], ["O", 0.5258, 0.7377, 0.8531], ["O", 0.9537, 0.9642, 0.6283], ["O", 0.036, 0.4735, 0.4831], ["O", 0.6278, 0.6992, 0.5726], ["P", 0.3046, 0.7845, 0.7832], ["O", 0.8055, 0.5882, 0.94], ["O", 0.4864, 0.6569, 0.6967], ["Al", 0.8073, 0.4034, 0.7724], ["O", 0.4053, 0.841, 0.9734], ["P", 0.0481, 0.8976, 0.5173], ["P", 0.4436, 0.0791, 0.7903], ["O", 0.6207, 0.1935, 0.5787], ["Al", 0.9575, 0.9562, 0.9354], ["O", 0.8191, 0.13, 0.8548], ["Al", 0.1112, 0.9807, 0.6175], ["O", 0.1874, 0.4127, 0.954], ["P", 0.8279, 0.7897, 0.5232], ["Al", 0.2536, 0.4423, 0.8356], ["O", 0.2726, 0.2928, 0.7354], ["Al", 0.594, 0.7582, 0.6906], ["P", 0.4307, 0.9354, 0.7249], ["P", 0.3336, 0.4836, 0.4758], ["O", 0.239, 0.1034, 0.4773], ["O", 0.5929, 0.6574, 0.9755], ["P", 0.5594, 0.4517, 0.7875], ["Al", 0.1314, 0.2522, 0.6356], ["N", 0.8687, 0.2109, 0.6621], ["N", 0.0368, 0.6096, 0.8121], ["N", 0.8041, 0.3286, 0.8232], ["P", 0.5759, 0.1139, 0.6114], ["O", 0.277, 0.5993, 0.4698], ["O", 0.8356, 0.3694, 0.4536], ["P", 0.9623, 0.0632, 0.7665], ["P", 0.4175, 0.6035, 0.6636], ["P", 0.7452, 0.3083, 0.4814], ["O", 0.8891, 0.3394, 0.7381], ["Al", 0.6934, 0.6476, 0.7651], ["O", 0.4461, 0.4238, 0.7692], ["O", 0.8245, 0.8626, 0.5597], ["P", 0.2806, 0.1969, 0.8728], ["Al", 0.2925, 0.9715, 0.4948], ["Al", 0.1768, 0.71, 0.6404], ["P", 0.1388, 0.588, 0.7788], ["O", 0.9304, 0.7186, 0.6161], ["O", 0.0661, 0.0318, 0.7906], ["O", 0.891, 0.1589, 0.7885], ["O", 0.9488, 0.5345, 0.6723], ["O", 0.0706, 0.8676, 0.9189], ["N", 0.3547, 0.846, 0.7458], ["N", 0.4801, 0.0232, 0.8281], ["O", 0.1459, 0.4779, 0.544], ["Al", 0.7258, 0.2462, 0.6584], ["O", 0.99, 0.1155, 0.7279], ["P", 0.1215, 0.402, 0.5068], ["N", 0.1952, 0.2446, 0.9078], ["P", 0.3677, 0.2513, 0.6122], ["P", 0.7199, 0.6059, 0.5619], ["O", 0.7841, 0.2847, 0.5227], ["Al", 0.9506, 0.2505, 0.704], ["O", 0.698, 0.7647, 0.7962], ["O", 0.7558, 0.7016, 0.8784], ["P", 0.6646, 0.1682, 0.9241], ["O", 0.3467, 0.553, 0.8422], ["P", 0.8812, 0.2211, 0.8286], ["P", 0.2316, 0.2903, 0.9519], ["O", 0.2167, 0.0994, 0.8524], ["O", 0.0412, 0.9015, 0.5616], ["O", 0.698, 0.708, 0.7201], ["O", 0.6104, 0.9926, 0.4597], ["N", 0.0308, 0.5839, 0.7449], ["O", 0.267, 0.9858, 0.9485], ["O", 0.6508, 0.5142, 0.5415], ["P", 0.7634, 0.0126, 0.8714], ["Al", 0.9007, 0.5808, 0.6238], ["P", 0.2734, 0.0864, 0.5669], ["N", 0.4865, 0.6039, 0.6231], ["P", 0.9354, 0.6313, 0.7794], ["O", 0.5645, 0.585, 0.7891], ["Al", 0.6627, 0.7794, 0.8467], ["O", 0.0084, 0.0077, 0.4951], ["P", 0.0527, 0.5735, 0.6966], ["Al", 0.208, 0.0164, 0.8084], ["N", 0.7491, 0.8444, 0.4882], ["Al", 0.4867, 0.0385, 0.8783], ["P", 0.1344, 0.756, 0.9259], ["O", 0.0827, 0.2893, 0.6827], ["O", 0.5631, 0.8927, 0.5226], ["O", 0.3598, 0.2872, 0.9598], ["O", 0.1479, 0.8429, 0.6262], ["O", 0.0049, 0.2401, 0.8406], ["O", 0.1409, 0.3782, 0.6078], ["O", 0.659, 0.1161, 0.6458], ["O", 0.4708, 0.2642, 0.6995], ["O", 0.4781, 0.2024, 0.7808], ["P", 0.7911, 0.587, 0.896], ["N", 0.1073, 0.6998, 0.9678], ["O", 0.5684, 0.9947, 0.5948], ["Al", 0.916, 0.1121, 0.6249], ["O", 0.1544, 0.4926, 0.6953], ["O", 0.9145, 0.7597, 0.779], ["Al", 0.2133, 0.3535, 0.6959], ["O", 0.1664, 0.8711, 0.5017], ["O", 0.3937, 0.158, 0.8893], ["N", 0.7419, 0.9214, 0.8392], ["O", 0.314, 0.0757, 0.7799], ["N", 0.2811, 0.2516, 0.6518], ["O", 0.0678, 0.1299, 0.6213], ["O", 0.959, 0.8007, 0.5051], ["O", 0.9771, 0.4966, 0.5894], ["Al", 0.8104, 0.8633, 0.7934], ["O", 0.875, 0.9683, 0.7644], ["O", 0.5617, 0.1671, 0.9522], ["O", 0.1559, 0.0882, 0.5457], ["O", 0.5913, 0.5934, 0.4565], ["O", 0.8562, 0.1305, 0.5801], ["O", 0.6574, 0.4128, 0.7611], ["O", 0.1611, 0.5934, 0.6049], ["Al", 0.6897, 0.3686, 0.8586], ["N", 0.646, 0.0567, 0.8943], ["O", 0.2357, 0.8696, 0.8102], ["O", 0.2676, 0.7878, 0.9206], ["O", 0.502, 0.0114, 0.7543], ["O", 0.0759, 0.286, 0.5172], ["O", 0.7141, 0.0445, 0.5203], ["N", 0.3111, 0.2173, 0.5722], ["O", 0.2524, 0.0274, 0.6065], ["O", 0.855, 0.9721, 0.8993], ["N", 0.779, 0.1514, 0.9482], ["O", 0.1193, 0.4418, 0.866], ["O", 0.3636, 0.0229, 0.6997], ["Al", 0.5012, 0.3731, 0.6614], ["O", 0.456, 0.7985, 0.5894], ["O", 0.0881, 0.6885, 0.6816], ["O", 0.525, 0.8874, 0.6995], ["N", 0.8221, 0.5604, 0.7784], ["O", 0.6362, 0.3786, 0.48], ["O", 0.5722, 0.4019, 0.8285], ["O", 0.9334, 0.2756, 0.908], ["O", 0.4275, 0.4926, 0.5071], ["N", 0.804, 0.6598, 0.53], ["P", 0.6561, 0.9488, 0.4987], ["Al", 0.0444, 0.5737, 0.8639], ["O", 0.3944, 0.4355, 0.4388], ["O", 0.6454, 0.3643, 0.6589], ["N", 0.4552, 0.1518, 0.6289], ["O", 0.4271, 0.9243, 0.9059], ["O", 0.1911, 0.4722, 0.7886], ["O", 0.7211, 0.1963, 0.4605], ["Al", 0.4126, 0.2935, 0.7471], ["O", 0.293, 0.2978, 0.844], ["O", 0.6622, 0.2747, 0.898], ["Al", 0.5747, 0.5015, 0.4988], ["O", 0.9076, 0.5533, 0.8789], ["Al", 0.0614, 0.3085, 0.8832], ["O", 0.117, 0.6747, 0.8918], ["Al", 0.7467, 0.1608, 0.5513], ["Al", 0.386, 0.1542, 0.6781], ["P", 0.5415, 0.7174, 0.6087], ["O", 0.1702, 0.2134, 0.9835], ["Al", 0.4273, 0.6667, 0.8263], ["O", 0.3063, 0.6679, 0.6602], ["Al", 0.1043, 0.1415, 0.5006], ["O", 0.4375, 0.3607, 0.6127], ["O", 0.7068, 0.4961, 0.8831], ["P", 0.1052, 0.488, 0.5888], ["N", 0.9162, 0.302, 0.98], ["O", 0.9862, 0.1025, 0.9475], ["Al", 0.475, 0.925, 0.563], ["N", 0.8982, 0.8814, 0.9762], ["N", 0.3571, 0.0039, 0.542], ["N", 0.371, 0.8929, 0.4582], ["O", 0.3998, 0.4777, 0.6767], ["O", 0.6172, 0.7741, 0.6396], ["O", 0.0579, 0.1731, 0.4499]]}, "structure_after_r2scan": {"lattice_angstrom": [[11.782, 0.0, 0.0], [0.0, 11.782, 0.0], [0.0, 0.0, 34.243]], "sites_fractional": [["Ga", 0.0227, 0.0347, 0.4241], ["In", 0.2426, 0.2334, 0.4383], ["Ga", 0.9622, 0.4493, 0.4356], ["In", 0.288, 0.7489, 0.4379], ["Ga", 0.4857, 0.9539, 0.4307], ["In", 0.7536, 0.2447, 0.4048], ["Ga", 0.5103, 0.5174, 0.416], ["In", 0.7149, 0.7192, 0.4413], ["As", 0.1083, 0.3604, 0.3905], ["As", 0.3936, 0.125, 0.3928], ["As", 0.12, 0.866, 0.3961], ["As", 0.3794, 0.6357, 0.3801], ["As", 0.6113, 0.3806, 0.3764], ["As", 0.8907, 0.1074, 0.3759], ["As", 0.6116, 0.848, 0.387], ["As", 0.882, 0.6199, 0.3993], ["Ga", 0.0047, 0.2524, 0.3413], ["In", 0.2522, 0.0007, 0.3486], ["Ga", 0.002, 0.7531, 0.3482], ["In", 0.2397, 0.4917, 0.3459], ["Ga", 0.4897, 0.2424, 0.3427], ["In", 0.7351, 0.9813, 0.3429], ["Ga", 0.4989, 0.7489, 0.3397], ["In", 0.7622, 0.5134, 0.3442], ["As", 0.1151, 0.125, 0.3011], ["As", 0.385, 0.375, 0.3011], ["As", 0.1151, 0.625, 0.3011], ["As", 0.385, 0.875, 0.3011], ["As", 0.6151, 0.125, 0.3011], ["As", 0.885, 0.375, 0.3011], ["As", 0.6151, 0.625, 0.3011], ["As", 0.885, 0.875, 0.3011], ["Ga", 0.0, 0.0, 0.258], ["In", 0.25, 0.25, 0.258], ["Ga", 0.0, 0.5, 0.258], ["In", 0.25, 0.75, 0.258], ["Ga", 0.5, 0.0, 0.258], ["In", 0.75, 0.25, 0.258], ["Ga", 0.5, 0.5, 0.258], ["In", 0.75, 0.75, 0.258], ["As", 0.1151, 0.375, 0.215], ["As", 0.385, 0.125, 0.215], ["As", 0.1151, 0.875, 0.215], ["As", 0.385, 0.625, 0.215], ["As", 0.6151, 0.375, 0.215], ["As", 0.885, 0.125, 0.215], ["As", 0.6151, 0.875, 0.215], ["As", 0.885, 0.625, 0.215], ["Ga", 0.0, 0.25, 0.172], ["In", 0.25, 0.0, 0.172], ["Ga", 0.0, 0.75, 0.172], ["In", 0.25, 0.5, 0.172], ["Ga", 0.5, 0.25, 0.172], ["In", 0.75, 0.0, 0.172], ["Ga", 0.5, 0.75, 0.172], ["In", 0.75, 0.5, 0.172], ["As", 0.1151, 0.125, 0.129], ["As", 0.385, 0.375, 0.129], ["As", 0.1151, 0.625, 0.129], ["As", 0.385, 0.875, 0.129], ["As", 0.6151, 0.125, 0.129], ["As", 0.885, 0.375, 0.129], ["As", 0.6151, 0.625, 0.129], ["As", 0.885, 0.875, 0.129], ["Ga", 0.9997, 0.999, 0.0898], ["In", 0.2538, 0.253, 0.0865], ["Ga", 0.9886, 0.5105, 0.0881], ["In", 0.2514, 0.7518, 0.0853], ["Ga", 0.5042, 0.9993, 0.0863], ["In", 0.7431, 0.2581, 0.0828], ["Ga", 0.4953, 0.4972, 0.082], ["In", 0.7482, 0.7551, 0.0842], ["As", 0.1295, 0.4102, 0.0507], ["As", 0.3939, 0.1285, 0.0432], ["As", 0.1154, 0.887, 0.0458], ["As", 0.3759, 0.6244, 0.0395], ["As", 0.6131, 0.3836, 0.0321], ["As", 0.8988, 0.1311, 0.0498], ["As", 0.6234, 0.8934, 0.0406], ["As", 0.8834, 0.6301, 0.0402], ["Ga", 0.0228, 0.2723, 0.0171], ["In", 0.2267, 0.0391, 0.0056], ["Ga", 0.991, 0.7747, 0.0011], ["In", 0.1975, 0.5541, 0.9949], ["Ga", 0.4889, 0.2468, 0.9931], ["In", 0.7913, 0.0009, 0.0004], ["Ga", 0.5079, 0.7519, 0.0048], ["In", 0.7192, 0.5569, 0.9929], ["N", 0.2474, 0.6638, 0.7733], ["P", 0.3478, 0.8899, 0.9406], ["P", 0.9117, 0.2104, 0.947], ["O", 0.7695, 0.5469, 0.6012], ["Al", 0.9347, 0.8362, 0.6002], ["N", 0.2386, 0.3781, 0.4841], ["O", 0.5286, 0.728, 0.851], ["O", 0.9549, 0.9524, 0.6295], ["O", 0.0318, 0.4618, 0.4837], ["O", 0.6359, 0.6922, 0.5749], ["P", 0.2737, 0.7919, 0.7735], ["O", 0.7953, 0.5724, 0.9383], ["O", 0.4807, 0.6497, 0.6976], ["Al", 0.8303, 0.3941, 0.7754], ["O", 0.3994, 0.8439, 0.978], ["P", 0.051, 0.8916, 0.5197], ["P", 0.4421, 0.0678, 0.7932], ["O", 0.6201, 0.1778, 0.5773], ["Al", 0.9602, 0.9539, 0.9358], ["O", 0.8304, 0.124, 0.8578], ["Al", 0.1127, 0.9688, 0.6156], ["O", 0.1916, 0.4121, 0.9551], ["P", 0.8338, 0.7785, 0.5252], ["Al", 0.2578, 0.4253, 0.8384], ["O", 0.2805, 0.2865, 0.7364], ["Al", 0.5973, 0.7398, 0.6926], ["P", 0.4391, 0.9279, 0.725], ["P", 0.3311, 0.479, 0.476], ["O", 0.2423, 0.0958, 0.4787], ["O", 0.5976, 0.6663, 0.9756], ["P", 0.5789, 0.4236, 0.7883], ["Al", 0.1379, 0.239, 0.6356], ["N", 0.8729, 0.1933, 0.6676], ["N", 0.0514, 0.608, 0.8144], ["N", 0.8217, 0.324, 0.8262], ["P", 0.5806, 0.1011, 0.6111], ["O", 0.2731, 0.5939, 0.4705], ["O", 0.8312, 0.3608, 0.4539], ["P", 0.9675, 0.0557, 0.7691], ["P", 0.4203, 0.5909, 0.6634], ["P", 0.7407, 0.2995, 0.4818], ["O", 0.9158, 0.3331, 0.742], ["Al", 0.7071, 0.6343, 0.7685], ["O", 0.4679, 0.4073, 0.7675], ["O", 0.8297, 0.8506, 0.562], ["P", 0.283, 0.1866, 0.8761], ["Al", 0.2958, 0.9642, 0.496], ["Al", 0.178, 0.6977, 0.6393], ["P", 0.1477, 0.5761, 0.7814], ["O", 0.9342, 0.7048, 0.6187], ["O", 0.0655, 0.022, 0.7958], ["O", 0.894, 0.1494, 0.7909], ["O", 0.9555, 0.5251, 0.6754], ["O", 0.0719, 0.8628, 0.9189], ["N", 0.3484, 0.8392, 0.7414], ["N", 0.4744, 0.0131, 0.8315], ["O", 0.139, 0.4665, 0.5445], ["Al", 0.7332, 0.2339, 0.6592], ["O", 0.0055, 0.1076, 0.7316], ["P", 0.1187, 0.3912, 0.5068], ["N", 0.1997, 0.2414, 0.91], ["P", 0.3739, 0.2412, 0.6116], ["P", 0.7237, 0.5959, 0.5632], ["O", 0.7833, 0.273, 0.5224], ["Al", 0.9622, 0.2401, 0.7063], ["O", 0.7059, 0.7557, 0.7976], ["O", 0.7524, 0.7069, 0.881], ["P", 0.6711, 0.1678, 0.9258], ["O", 0.3683, 0.5199, 0.8454], ["P", 0.8934, 0.2126, 0.8309], ["P", 0.2364, 0.2903, 0.9541], ["O", 0.221, 0.0837, 0.8579], ["O", 0.0476, 0.8901, 0.5645], ["O", 0.6975, 0.6825, 0.7223], ["O", 0.6159, 0.9804, 0.4616], ["N", 0.0438, 0.5814, 0.7472], ["O", 0.2689, 0.9892, 0.9493], ["O", 0.6498, 0.5084, 0.5425], ["P", 0.766, 0.0097, 0.8725], ["Al", 0.9019, 0.5676, 0.6257], ["P", 0.2781, 0.0759, 0.5676], ["N", 0.4957, 0.591, 0.6244], ["P", 0.9478, 0.6272, 0.7819], ["O", 0.5831, 0.5588, 0.796], ["Al", 0.6645, 0.7812, 0.8471], ["O", 0.0072, 0.0014, 0.5002], ["P", 0.0619, 0.5634, 0.698], ["Al", 0.207, 0.0156, 0.8122], ["N", 0.7545, 0.8325, 0.4902], ["Al", 0.4901, 0.036, 0.8814], ["P", 0.1391, 0.7543, 0.9276], ["O", 0.091, 0.2774, 0.6829], ["O", 0.5694, 0.8829, 0.5246], ["O", 0.3649, 0.2887, 0.9609], ["O", 0.1502, 0.8325, 0.6277], ["O", 0.0186, 0.2262, 0.8422], ["O", 0.1463, 0.366, 0.6081], ["O", 0.6631, 0.1075, 0.6456], ["O", 0.4792, 0.2521, 0.6991], ["O", 0.482, 0.1868, 0.7805], ["P", 0.7897, 0.5888, 0.8947], ["N", 0.1118, 0.6999, 0.9696], ["O", 0.5729, 0.9794, 0.597], ["Al", 0.9188, 0.1005, 0.6279], ["O", 0.1619, 0.4813, 0.6979], ["O", 0.9237, 0.7549, 0.7818], ["Al", 0.2216, 0.3417, 0.6956], ["O", 0.1682, 0.8652, 0.5029], ["O", 0.3979, 0.1544, 0.8927], ["N", 0.742, 0.9215, 0.8391], ["O", 0.3127, 0.0665, 0.782], ["N", 0.288, 0.242, 0.652], ["O", 0.07, 0.1185, 0.6217], ["O", 0.9644, 0.7917, 0.5078], ["O", 0.9757, 0.4776, 0.5928], ["Al", 0.8157, 0.8581, 0.7948], ["O", 0.8808, 0.9606, 0.7651], ["O", 0.5675, 0.1664, 0.9534], ["O", 0.1609, 0.0778, 0.5465], ["O", 0.5911, 0.5884, 0.4578], ["O", 0.8531, 0.1304, 0.5848], ["O", 0.6804, 0.3963, 0.7628], ["O", 0.1573, 0.5816, 0.6046], ["Al", 0.7051, 0.3615, 0.8603], ["N", 0.6497, 0.0591, 0.8947], ["O", 0.2253, 0.8628, 0.8064], ["O", 0.2716, 0.7898, 0.9224], ["O", 0.4999, 0.9899, 0.7592], ["O", 0.0764, 0.2737, 0.5168], ["O", 0.7239, 0.0329, 0.5215], ["N", 0.3146, 0.2075, 0.5724], ["O", 0.2552, 0.0179, 0.6072], ["O", 0.8528, 0.9623, 0.9007], ["N", 0.7848, 0.1483, 0.9498], ["O", 0.1232, 0.4358, 0.8676], ["O", 0.3778, 0.0159, 0.6999], ["Al", 0.5095, 0.3634, 0.6606], ["O", 0.4606, 0.7866, 0.5914], ["O", 0.0976, 0.6781, 0.6831], ["O", 0.5361, 0.8728, 0.7039], ["N", 0.8374, 0.5524, 0.782], ["O", 0.6333, 0.372, 0.4816], ["O", 0.5837, 0.3702, 0.8288], ["O", 0.934, 0.2742, 0.9072], ["O", 0.4252, 0.4876, 0.5073], ["N", 0.811, 0.6483, 0.5321], ["P", 0.6629, 0.9379, 0.5005], ["Al", 0.0509, 0.5702, 0.8668], ["O", 0.3916, 0.4327, 0.4387], ["O", 0.6539, 0.3532, 0.6598], ["N", 0.4593, 0.1402, 0.6281], ["O", 0.4365, 0.9217, 0.9104], ["O", 0.2005, 0.462, 0.7914], ["O", 0.7131, 0.1899, 0.46], ["Al", 0.4207, 0.2797, 0.7461], ["O", 0.2912, 0.2803, 0.8443], ["O", 0.6733, 0.2774, 0.9011], ["Al", 0.5731, 0.4962, 0.4998], ["O", 0.9098, 0.5642, 0.8786], ["Al", 0.0664, 0.3013, 0.885], ["O", 0.1277, 0.6687, 0.8942], ["Al", 0.7507, 0.1512, 0.5521], ["Al", 0.3938, 0.1455, 0.6765], ["P", 0.5478, 0.7069, 0.6102], ["O", 0.1768, 0.2145, 0.9858], ["Al", 0.4827, 0.601, 0.8356], ["O", 0.3072, 0.6498, 0.6579], ["Al", 0.1053, 0.1286, 0.5012], ["O", 0.4448, 0.3495, 0.6125], ["O", 0.7075, 0.503, 0.8754], ["P", 0.1038, 0.4737, 0.5895], ["N", 0.927, 0.3035, 0.9786], ["O", 0.9913, 0.1013, 0.9458], ["Al", 0.4796, 0.9128, 0.5643], ["N", 0.9021, 0.8828, 0.9774], ["N", 0.3627, 0.9936, 0.5433], ["N", 0.3746, 0.8849, 0.4597], ["O", 0.4069, 0.4651, 0.6771], ["O", 0.6205, 0.7628, 0.6423], ["O", 0.0604, 0.1615, 0.45]]}, "definitions": "The barrier for holes is the channel's valence edge less the insulator's, and that for electrons is the insulator's conduction edge less the channel's. By our own rule, the glass's valence edge passes over one filled level for every 20 anions, which in oxides usually puts it 0.2 to 0.7 eV under the highest, and with nitrogen can put it further. Its conduction edge passes over up to as many empty levels that are spread over fewer than ten atoms.", "run_times": ["r²SCAN and HSE06 on the channel's crystal in our DFT code (8 atoms): 279 s on 16 vCPUs (AMD EPYC).", "melt, quench and vibrations of the glass with PET-MAD, 6 runs (118 atoms): 2,009 to 2,146 s each on 4 vCPUs (AMD EPYC).", "r²SCAN relaxation of the glass in our DFT code, 6 runs (118 atoms): 98 to 514 s each on 16 vCPUs (AMD EPYC, Intel Xeon).", "levels of the glass in our DFT code, once with HSE06 and twice with dielectric-dependent PBE0, 6 runs (118 atoms): 332 to 387 s each on 16 vCPUs (AMD EPYC, Intel Xeon).", "melt and quench of the insulator on the channel with PET-MAD, 10 runs (268 atoms): 627 to 3,423 s each on 16 vCPUs (AMD EPYC, Intel Xeon).", "r²SCAN relaxation of the stack in our DFT code, 10 runs (268 atoms): 294 to 1,040 s each on 16 vCPUs (AMD EPYC, Intel Xeon)."]}